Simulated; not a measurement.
{"formula": "Ti2MnFeRh2Al2", "space_group": "P-4m2", "property": "relaxed structure and formation energy", "method": {"name": "r²SCAN", "program": "dft", "known_error": "On magnetic metals in our tests, it missed measured formation enthalpies by 0.08 eV per atom and volumes by 2% on average. Its competing phases and elements may have used any of our builds. Put on one zero, their energies agreed within 0.13 meV per atom in nine of ten, but about one magnetic run in fifty ended in another state."}, "notes": ["A learned potential took the relaxation's first steps, and DFT finished it. No distortion of lower symmetry was looked for, except any that an order of spins or orbitals brings, so the crystal may be unstable against one.", "The hull is built from a list of measured and predicted phases of these elements, in the same method. Most of those were relaxed by a learned potential and then loosely by DFT, which in a few left the potential's cell as it was.", "In our tests the cohesive energies of 22 transition metals missed by 0.4 eV per atom on average, and a compound carries its elements' errors in proportion.", "A label such as Rh1 counts that element's sites, in the structure's order.", "Our list of phases has no other structure of this formula, so none was compared.", "r²SCAN puts the magnetic metals Cr, Fe and Co too low in energy beside many of their compounds, so one that has been made can seem unstable, most of all where that element is among its competing phases. In our tests, the formation energies of CoSb, Co₂P, Zr₂Co, HfCo₂, FeGe, FeSi and Cr₃Si lay about 0.1 to 0.2 eV per atom above measured ones, but those of Pt's alloys with Cr or Fe (CrPt₃, FePt, FePt₃ and Fe₃Pt) lay about as far below.", "r²SCAN can give a metal moments that are too large, or that the real one lacks, and can choose the wrong order."], "caution": "Some of these results are doubtful; see the notes after them.", "structure": {"cell": {"a": 4.203, "c": 6.03}, "sites": [["Ti", "2g", 0, 0.5, 0.2544], ["Mn", "1a", 0, 0, 0], ["Fe", "1c", 0.5, 0.5, 0.5], ["Rh", "1b", 0.5, 0.5, 0], ["Rh", "1d", 0, 0, 0.5], ["Al", "2g", 0, 0.5, 0.7462]], "relaxed_in": "r²SCAN", "before_relaxation": {"source": "a calculated one from the Open Quantum Materials Database", "space_group": "P-4m2", "cell": {"a": 4.23, "c": 5.972}, "sites": [["Ti", "2g", 0, 0.5, 0.2505], ["Mn", "1a", 0, 0, 0], ["Fe", "1c", 0.5, 0.5, 0.5], ["Rh", "1b", 0.5, 0.5, 0], ["Rh", "1d", 0, 0, 0.5], ["Al", "2g", 0, 0.5, 0.7493]]}}, "values": {"formation_energy_eV_per_atom": -0.679, "energy_above_hull_meV_per_atom": 28, "cohesive_energy_eV_per_atom": 5.1, "band_gap_eV": 0.0, "states_at_fermi_level_per_eV_per_atom": 0.05, "unenhanced_sommerfeld_coefficient_mJ_per_K2_per_mol_of_atoms": 0.12, "density_g_per_cm3": 7.27, "volume_Å3_per_atom": 13.31, "magnetic_order": "antiferromagnetic", "kind_of_order_is_decided_in_this_method": false, "net_moment_μB_per_formula_unit": 0.0, "dimensions_of_bonding": 3, "is_polar": false, "nearest_neighbours_Å": {"Fe–Al": 2.57, "Rh–Al": 2.57, "Ti–Fe": 2.57, "Ti–Rh": 2.57, "Mn–Al": 2.6}, "neighbours": {"Ti": "2 Fe at 2.57 Å, 4 Rh (2 at 2.57 and 2 at 2.60 Å), 2 Mn at 2.60 Å and 6 Al (5 at 2.97 and 1 at 3.06 Å)", "Mn": "4 Al at 2.60 Å, 4 Ti at 2.60 Å and 6 Rh (4 at 2.97 and 2 at 3.02 Å)", "Fe": "4 Ti at 2.57 Å, 4 Al at 2.57 Å and 6 Rh (4 at 2.97 and 2 at 3.02 Å)", "Rh1": "4 Al at 2.60 Å, 4 Ti at 2.60 Å, 4 Mn at 2.97 Å and 2 Fe at 3.02 Å", "Rh2": "4 Ti at 2.57 Å, 4 Al at 2.57 Å, 4 Fe at 2.97 Å and 2 Mn at 3.02 Å", "Al": "2 Fe at 2.57 Å, 4 Rh (2 at 2.57 and 2 at 2.60 Å), 2 Mn at 2.60 Å and 6 Ti (5 at 2.97 and 1 at 3.06 Å)"}, "lowest_mixture_of_other_formulas": [{"formula": "TiFeRhAl", "space_group": "F-43m", "share_of_atoms": 0.5, "formation_energy_eV_per_atom": -0.727, "structure_is_from": "Alexandria"}, {"formula": "Mn2TiAl", "space_group": "Fm-3m", "share_of_atoms": 0.25, "formation_energy_eV_per_atom": -0.299, "structure_is_from": "the Materials Project"}, {"formula": "Rh2TiAl", "space_group": "I4/mmm", "share_of_atoms": 0.25, "formation_energy_eV_per_atom": -1.077, "structure_is_from": "OQMD"}], "energy_above_that_mixture_meV_per_atom": 28}, "notes_on_the_results": {"notes": ["The states at the Fermi level are averaged over about 0.1 eV. Its bands overlap so little that this average may be what gives it most of them, so they and the Sommerfeld coefficient are only rough.", "The formation energy is relative to ω-Ti (lower in r²SCAN than its usual form), antiferromagnetic δ-Mn (lower in r²SCAN than its usual form), ferromagnetic bcc Fe, fcc Rh and fcc Al.", "The magnetic order is undecided, since the lowest states are too close to rank with confidence.", "In its magnetic order, a distortion strains the crystal by up to 0.3% and shifts atoms by up to 0.02 Å, which is averaged out in the structure that is given.", "Any gap is under 0.05 eV, as the valence and conduction bands touch or nearly do."]}, "run_times": {"relaxation_and_ground_state": ["The learned potential PET-OMat, first guess at the structure, which DFT may not use (8 atoms): 16 s on 4 vCPUs (AMD EPYC).", "r²SCAN single point, 9 runs: from 8 s (8 atoms, 294 k-points, light settings) to 43 s (8 atoms, 810 k-points, spin-polarised) on 4 vCPUs (AMD EPYC), summing to 4.2 min.", "r²SCAN single point, 11 runs (spin-polarised): from 10 s (16 atoms, 128 k-points, light settings) to 43 s (32 atoms, 72 k-points, light settings) on 16 vCPUs (AMD EPYC), summing to 3.5 min.", "r²SCAN relaxation, 2 runs (spin-polarised): 52 s (8 atoms, 392 k-points, 6 steps) and 2.9 min (16 atoms, 200 k-points, 5 steps) on 16 vCPUs (AMD EPYC).", "r²SCAN single point, 10 runs (spin-polarised): from 30 s (8 atoms, 256 k-points, light settings) to 2.6 min (8 atoms, 810 k-points) on 4 vCPUs (AMD EPYC), summing to 8.6 min.", "r²SCAN relaxation, 8 runs (spin-polarised): from 13 s (8 atoms, 810 k-points, 5 steps) to 48 s (16 atoms, 180 k-points, 8 steps) on 16 vCPUs (AMD EPYC), summing to 3.8 min.", "r²SCAN single point with band energies, 2 runs (16 atoms, 384 k-points, spin-polarised): 30 s (bands at 20 k-points) and 78 s (bands at 300 k-points) on 16 vCPUs (AMD EPYC).", "Together these used 4.3 vCPU-hours."]}}